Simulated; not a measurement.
{"step": "TiF4* + AlCl3* → AlCl3F* + TiF3*", "face": "γ-TiAl(110)", "about": "Part of a network of reactions for the thermal atomic layer deposition of TiAl on itself. The slab was cut from the crystal at rev-vdW-DF2's lattice (a = 2.808, c = 4.064 Å), and is 8.4 Å thick, with its lowest 57% of atoms held and Al outermost. Its indices are those of the usual four-atom cell, whose a is √2 times that one. In rev-vdW-DF2 it had the lowest surface energy, by only 1 to 3%, of 8 endings of 5 low-index faces that aren't polar, each in its smallest cell, at chemical potentials midway between those of the film's equilibria with its two neighbouring solids. In rev-vdW-DF2's tests of this slab with Cl, CO and an adatom, a finer k-mesh than the energies' moved an energy of adsorption by up to 0.02 eV (1.3%), a wider cell (where the site was the same) by 0.02 eV (1.4%), and more held layers by 0.09 eV (6.0%), where the percentages are of those energies' mean size. The film is taken to be this form of the crystal, though it may grow in another, or be amorphous. The clean slab has no moment in rev-vdW-DF2, but r²SCAN+rVV10 has a magnetic state that is 5 meV an atom lower, which isn't used.", "method": "Plane-wave PAW DFT in our DFT code. rev-vdW-DF2 made the structures and vibrations, from starts that learned potentials proposed, and r²SCAN+rVV10, optB88-vdW and RPBE are single points on those structures. optB88-vdW is close kin to rev-vdW-DF2, so their agreement shows little, and RPBE has no dispersion, so it binds large fragments too weakly. A star marks what is adsorbed. Each fragment is alone in its cell on a clean face, where a film that grows is crowded and rough. Energies are electronic, with no zero-point energy unless they say so. The slab is Al48Ti36, with its lowest 48 atoms held, in a cell of 1.37 nm² by 25 Å, with a dipole correction. Its k-mesh is 2×2 shifted for structures and 3×3 for energies, which are extrapolated from a Gaussian smearing of 0.2 eV. Each energy had a search for lower electronic states. rev-vdW-DF2's also tested for a magnet, and the other methods have spin only where it found one. Wavenumbers are with the slab held still, so by the reduced mass the stretch of a bond to one of its atoms is too low, by up to about half where that atom is much the lighter. Reactants and products are each at their lowest found, and apart, from runs that aren't among those timed here. For a metal complex that any cycle doses, a whole silane, H2, O2, O3 and N2O, that is only among the forms in which it lands from the gas. Atoms count as bonded within 1.22 times the sum of their covalent radii plus 0.1 Å, and hollows of different stacking aren't told apart.", "search": "The learned potential PET-MAD began 18 scans and 40 guesses with the bonds half made, and refined the lowest, which it also tried at 24 other places. Another learned potential climbed from 32 copies of the lowest tops. DFT tried 1 of the lowest paths, and a lower one may exist. Moves between sites and conformers are taken to be faster than the step. One calculator jumped between all these structures, which is the likely cause of any warning on its trajectory's energy.", "known_errors": ["Against 15 barriers of small molecules on Ru, Rh, Ir and NiAl, derived from measurements (three are those of functionals that match molecular beams, one of them RPBE), the mean absolute error was 0.41 eV (46% of the mean size) in rev-vdW-DF2, 0.50 (55%) in r²SCAN+rVV10, 0.35 (39%) in optB88-vdW and 0.16 (18%) in RPBE. On average rev-vdW-DF2 put the 7 from the gas 0.56 eV (77%) too low, the 5 splittings on the surface 0.29 eV (31%) too low and the 3 recombinations 0.28 eV (22%) too high. In rev-vdW-DF2, 29 differences between them of over 0.2 eV (0.87 on average) were 58% off, and 86% had the right sign. So rev-vdW-DF2 missed our pass mark (0.2 eV and 25%, with differences under 50% off and 85% right in sign). RPBE met it. Trends between faces are barely tested. No measured case had a halogen, a precursor or a large ligand, or was on Mo or a silicide.", "In all 26 whole reactions that were checked against tabulated enthalpies (of metal halides, carbonyls and RuO₄), all four methods put the way from the gaseous precursor to the film too far uphill, by a mean 1.6 to 1.9 eV a molecule (47% to 57% of the mean size). Their spread doesn't show this error, and how it's shared among the steps is unknown.", "A random 162 steps were searched again on PET-MAD alone, about three times as hard and from another seed. In rev-vdW-DF2 its top was over 0.1 eV lower (about 14% of a typical barrier) in 24, and that much higher in 11. Only 10 of the lower ones were converged saddles that lead to the products, and those were at most 0.5 eV lower.", "As a test of the program alone, VASP made r²SCAN+rVV10 single points on the same structures for 1099 steps of smaller fragments without spin. Its barriers differed from our DFT code's by a mean 0.004 eV (0.6% of their mean size), and by at most 0.03."], "outcome": "The top is a saddle that was converged on DFT's forces, with a negative curvature along its mode. DFT relaxations from its two sides gave the structures before and after it. Those could stop at 0.05 eV/Å, so either may be a shelf and no true minimum.", "top_above_the_reactants_eV": {"rev-vdW-DF2": 0.86, "r²SCAN+rVV10": 0.92, "optB88-vdW": 0.87, "RPBE": 0.97, "range": "0.11 eV, 12% of their mean size (0.06 eV without RPBE)"}, "reaction_energy_eV": {"rev-vdW-DF2": 0.82, "r²SCAN+rVV10": 0.9, "optB88-vdW": 0.83, "RPBE": 0.82, "range": "0.08 eV, 9% of their mean size (0.08 eV without RPBE)", "signs": "agree"}, "rates": {"about": "By transition-state theory, at kT/h over the highest in free energy of the top and the two sides, with no tunnelling, diffusion or count of equivalent paths. Where two fragments meet, a constant is per site, and is to be multiplied by both coverages. The adsorbate's atoms vibrate harmonically on a rigid slab, with imaginary modes and those under 50 cm⁻¹ raised to that, which understates the entropy of what is loosely bound.", "°C": [200, 300, 400], "forward": {"rev-vdW-DF2_zero_point_change_to_the_top_eV": -0.02, "rev-vdW-DF2_prefactor_over_the_top_at_300_°C_per_s": "3.5e+12", "log10_rate_constant_per_s": {"rev-vdW-DF2": [3.6, 5.2, 6.3], "r²SCAN+rVV10": [3.0, 4.7, 5.9], "optB88-vdW": [3.5, 5.1, 6.3], "RPBE": [2.5, 4.3, 5.5], "range": [1.1, 0.9, 0.8], "range_without_RPBE": [0.6, 0.5, 0.4]}}, "backward": {"rev-vdW-DF2_zero_point_change_to_the_top_eV": -0.01, "rev-vdW-DF2_prefactor_over_the_top_at_300_°C_per_s": "3.8e+12", "log10_rate_constant_per_s": {"rev-vdW-DF2": [12.2, 12.3, 12.4], "r²SCAN+rVV10": [12.5, 12.5, 12.5], "optB88-vdW": [12.3, 12.3, 12.4], "RPBE": [11.1, 11.4, 11.6], "range": [1.4, 1.1, 0.9], "range_without_RPBE": [0.3, 0.2, 0.1]}}}, "in_rev-vdW-DF2": {"apart": {"TiF4*": "Ti to 4 Al and 1 Ti; F to 1 Al (×4)", "AlCl3*": "Al to 4 Al and 1 Ti; Cl to 1 Al (×2)", "AlCl3F*": "Al to 4 Al and 1 Ti; Cl to 1 Al (×3); F to 1 Al", "TiF3*": "Ti to 4 Al and 1 Ti; F to 1 Al (×3)"}, "along_the_path": {"before": {"eV_against_the_top_on_the_structures_mesh": -0.78, "parting_Ti1–F2_Å": 1.98, "forming_F2–Al6_Å": 3.34, "bonded": "Ti to 4 Al and 1 Ti; F to 1 Al (×4); Al to 4 Al and 1 Ti; Cl to 1 Al (×3)"}, "top": {"eV_against_the_top_on_the_structures_mesh": 0.0, "parting_Ti1–F2_Å": 2.91, "forming_F2–Al6_Å": 2.06, "bonded": "Ti to 4 Al and 1 Ti; F to 1 Al (×4); Al to 4 Al and 1 Ti; Cl to 1 Al (×3)"}, "after": {"eV_against_the_top_on_the_structures_mesh": 0.0, "parting_Ti1–F2_Å": 3.13, "forming_F2–Al6_Å": 1.94, "bonded": "Ti to 4 Al and 1 Ti; F to 1 Al (×4); Al to 4 Al and 1 Ti; Cl to 1 Al (×3)"}}, "at_the_top": {"bonds_to_the_slab_Å": {"Ti1–Ti(s)": [2.61], "Ti1–Al(s)": [2.8, 2.83, 2.84, 2.95], "F2–Al(s)": [1.84], "F3–Al(s)": [1.87], "F4–Al(s)": [1.89], "F5–Al(s)": [1.9], "Al6–Ti(s)": [2.79], "Al6–Al(s)": [2.8, 2.85, 2.9, 2.96], "Cl7–Al(s)": [2.3], "Cl8–Al(s)": [2.44], "Cl9–Al(s)": [2.51]}, "own_bonds_Å": {"Ti1–F3": 1.97, "Ti1–F4": 1.97, "Ti1–F5": 1.97, "F2–Al6": 2.06, "Al6–Cl7": 2.53, "Al6–Cl8": 2.32, "Al6–Cl9": 2.29}, "bader_charge_e": -3.4, "bader_charges_e": {"Ti1": 1.16, "F2": -0.95, "F3": -0.84, "F4": -0.84, "F5": -0.85, "Al6": 1.45, "Cl7": -0.85, "Cl8": -0.84, "Cl9": -0.84}, "work_function_eV": {"clean": 4.29, "with_it": 4.83}, "d_band_centre_of_the_bonded_atoms_when_clean_eV": 1.13, "largest_move_of_a_slab_atom_Å": 0.16, "wavenumbers_cm-1": "79i 62 65 90 112 120 133 141 145 154 158 167 177 197 200 208 244 256 275 289 306 320 379 404 435 445 492", "structure_Å": "Ti1 0.00 0.00 1.39; F2 -2.45 1.52 1.79; F3 1.44 -1.26 1.85; F4 -1.55 -1.11 1.88; F5 1.30 1.40 1.89; Al6 -3.99 2.86 1.54; Cl7 -5.72 4.50 2.39; Cl8 -2.42 4.27 2.50; Cl9 -5.35 1.30 2.53; Ti(s) -0.04 0.10 -1.22; Al(s) -2.13 -1.35 0.09; Al(s) 2.08 -1.34 0.09; Al(s) -2.12 1.49 -0.02; Al(s) 2.03 1.54 0.14; Ti(s) -4.11 2.91 -1.25; Al(s) -6.12 1.46 0.15; Al(s) -2.04 4.35 0.10; Al(s) -6.16 4.33 0.14"}}, "doubts": ["Some of these results are doubtful; see the notes after them."], "notes_on_the_results": {"doubts": ["TiF3* has a moment, but r²SCAN+rVV10 would make the whole slab a magnet. So that method ran without spin, and its energy includes rev-vdW-DF2's change with spin, of -0.01 eV.", "TiF3* has a moment in RPBE that differs from rev-vdW-DF2's by over 2 μB, so that energy may include the slab's own magnetism."]}, "run_times": ["a search for a fragment's poses with the learned potential PET-MAD (89 atoms): 943 s on 16 vCPUs (AMD EPYC).", "a search for a step's saddles with the learned potential PET-MAD (93 atoms): 1,741 s on 16 vCPUs (AMD EPYC).", "rev-vdW-DF2 search for a saddle and its ends in our DFT code, with the learned potential PET-MAD choosing the steps (93 atoms): 808 s on 16 vCPUs (Intel Xeon).", "rev-vdW-DF2 relaxation of a slab in our DFT code (84 atoms): 24 s on 16 vCPUs (AMD EPYC).", "rev-vdW-DF2 single point on a slab in our DFT code, with a search for lower electronic states, 3 runs (84 to 93 atoms): 22 to 609 s each on 16 vCPUs (AMD EPYC).", "r²SCAN+rVV10 single point on a slab in our DFT code, with a search for lower electronic states, 2 runs (84 to 93 atoms): 85 to 164 s each on 16 vCPUs (AMD EPYC).", "optB88-vdW single point on a slab in our DFT code, with a search for lower electronic states, 2 runs (84 to 93 atoms): 35 to 106 s each on 16 vCPUs (AMD EPYC, Intel Xeon).", "RPBE single point on a slab in our DFT code, with a search for lower electronic states, 2 runs (84 to 93 atoms): 26 to 92 s each on 16 vCPUs (AMD EPYC, Intel Xeon).", "searches for saddles and their ends with a learned potential, and not DFT (93 atoms): 12 s on one shared H100.", "rev-vdW-DF2 force constants of an adsorbate by finite differences in our DFT code, 2 runs (93 atoms): 330 to 405 s each on 16 vCPUs (AMD EPYC)."]}